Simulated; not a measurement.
{"formula": "Ba5Sb2P", "space_group": "C2/c", "property": "band gap", "method": {"name": "HSE06, without phonons or spin–orbit coupling", "program": "dft", "known_error": "We have no test on such magnets, and in our tests on 44 magnetic insulators of 3d metals HSE06 missed the measured gap by 0.7 eV on average."}, "notes": ["The least direct gap is taken within one spin.", "HSE06's band edges were sought on its k-mesh, at points where the ground state's bands lie at or near their edges, and where its own levels pointed to a narrower gap. So a place that symmetry doesn't fix is usually taken from those bands, and is only rough.", "HSE06 with spin–orbit coupling isn't set up here for magnets.", "Spin–orbit coupling, which is left out, may change this gap.", "Coordinates of k are in the reciprocal axes of the conventional cell."], "caution": "The crystal's structure or ground state is in some doubt; see the notes after the results.", "structure": {"cell": {"a": 18.537, "b": 8.064, "c": 9.104, "beta": 93.71}, "sites": [["Ba", "4e", 0, 0.0761, 0.25], ["Ba", "8f", 0.0895, 0.3755, 0.925], ["Ba", "8f", 0.2212, 0.0698, 0.3093], ["Sb", "8f", 0.102, 0.2138, 0.5683], ["P", "4c", 0.25, 0.25, 0]], "relaxed_in": "r²SCAN+rVV10", "starting_structure": "a calculated one from the Alexandria database"}, "values": {"band_gap_eV": 0.09, "gap_type": "between opposite spins", "valence_top_at": "near k = (1, 0.27, −0.17)", "conduction_bottom_at": "Γ", "least_direct_gap_eV": 0.34, "least_direct_gap_at": "near k = (0.89, 0.16, −0.11)", "band_gap_with_spin_orbit_eV": null}, "ground_state": {"method": "r²SCAN+rVV10", "program": "dft", "energy_above_hull_meV_per_atom": 59, "band_gap_eV": 0.0, "band_gap_with_spin_orbit_eV": 0.0, "magnetic_order": "ferromagnetic", "kind_of_order_is_decided_in_this_method": false}, "notes_on_the_results": {"notes": ["The valence top is in the majority spin, and the conduction bottom in the other.", "The remaining notes are on the crystal's structure and ground state.", "The crystal lies 59 meV per atom above another structure of this formula, one built by analogy with a form of Sr₅Sb₂P, in space group Pnma.", "The magnetic order is undecided, since a rougher run with opposed spins, which are slight within the atomic spheres, ended near or below parallel spins and wasn't followed up. DFT often gives a metal weak moments that the real one lacks, so this one's may not be real.", "The ground state's bands, in r²SCAN+rVV10, touch or overlap only slightly, and that functional can close a real gap."]}, "run_times": {"this_property": ["HSE06 single point with band energies, 3 runs (16 atoms, 18 k-points, spin-polarised): from 7.8 min (bands at 8 k-points) to 15 min (bands at 14 k-points) on 32 vCPUs (AMD EPYC), summing to 30 min."]}}